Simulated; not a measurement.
{"formula": "Ta2O5", "space_group": "Cm", "property": "point defect", "of": {"defect": "interstitial Li"}, "method": {"name": "r²SCAN supercell at one k-point, searched from several starting structures in PBEsol, corrected for its size, and set against HSE06's band edges", "program": "VASP 6.6.1, with our DFT code for the band edges and the permittivity, and pydefect 0.10.1 for the correction"}, "notes": ["Charges from +1 to −1 were calculated, in a supercell of 84 atoms whose images lie 10.0 Å apart. There, at one mean-value k-point, away from Γ, VASP relaxed eight defect structures with PBEsol, and then, with r²SCAN, the best at each charge that the defect held. A relaxation stops, often at its first step in the second functional, once it is predicted to gain under 4 meV more in the first or 8 meV in the second, and that gain is counted. One that runs out of steps may have up to 50 meV left. The size correction (after Kumagai and Oba) uses a static permittivity of 22 to 33 by axis.", "Only its likeliest places were calculated, so a lower one may have been missed. Only the nearest neighbours are listed, so longer bonds may be left out. In such a compound of Ta, HSE06's gap may be too wide as well as too narrow, and the levels' depths err with it. The edges' error also passes into the formation energies of charged states, and of those with a shallow or localised carrier.", "The remaining notes are on the crystal's structure and ground state.", "In a wide-gap oxide of Ti, V, Nb, Ta, Mo or W, the gap in r²SCAN is typically 0 to 15% below the measured edge of absorption, by our tests."], "caution": "Some of these results are doubtful; see the notes after them.", "values": {"host_band_gap_eV": 4.64, "stable_charges": [1, 0], "further_charges_may_be_stable": true, "transition_levels": [{"charges": "+1/0", "above_valence_band_eV": null, "below_conduction_band_eV": null}], "formation_energy_with_fermi_level_at_valence_band_top_eV": {"+1": -2.61, "0": null}, "formation_energy_with_fermi_level_in_mid_gap_eV": -0.29, "growth_for_these_energies": {"favours_the_defect": "most", "chemical_potentials_from_elements_at_0_K_eV": {"Li": -3.26}, "in_equilibrium_with": ["solid Ta₁₂O₂₉ (structure by analogy)", "solid LiTa₃O₈ from the Materials Project"]}, "unpaired_electrons": {"+1": 0, "0": 1}}, "structure": {"cell": {"a": 12.646, "b": 6.989, "c": 7.149, "beta": 121.84}, "sites": [["Ta", "2a", 0, 0, 0], ["Ta", "2a", 0.0483, 0, 0.5536], ["Ta", "2a", 0.4796, 0, 0.4523], ["Ta", "2a", 0.5438, 0, 0.0457], ["Ta", "4b", 0.2739, 0.2641, 0.0405], ["O", "2a", 0.0739, 0, 0.3191], ["O", "2a", 0.3158, 0, 0.161], ["O", "2a", 0.5091, 0, 0.7393], ["O", "2a", 0.5946, 0, 0.3662], ["O", "2a", 0.7285, 0, 0.1449], ["O", "2a", 0.8262, 0, 0.9457], ["O", "2a", 0.9562, 0, 0.7042], ["O", "4b", 0.1249, 0.208, 0.0603], ["O", "4b", 0.165, 0.1949, 0.737], ["O", "4b", 0.4238, 0.2005, 0.9943], ["O", "4b", 0.4255, 0.269, 0.3751]], "relaxed_in": "r²SCAN", "starting_structure": "a calculated one from the Materials Project"}, "ground_state": {"method": "r²SCAN", "program": "our DFT code", "energy_above_hull_meV_per_atom": 56, "magnetic_order": "none"}, "notes_on_the_results": {"notes": ["Aligned by the mean electrostatic potential, HSE06's valence-band top lies 0.70 eV below r²SCAN's, and its conduction-band bottom 0.36 eV above r²SCAN's, whose gap is 3.57 eV with the supercell's settings. These values leave out spin–orbit coupling, which narrows the ground state's gap by 0.04 eV. Unless it is said below, a deep level stays put while those edges move, so its depth changes by that edge's shift.", "It isn't known whether the defect can turn negative.", "At a charge of +1, it has 3 O at 1.95 to 2.21 Å. At a charge of 0 the defect has the localised electron. 33% of its orbital is on one Ta, with 33% in all on two more Ta nearby. The first Ta's 6 bonds to O, of 1.86 to 2.15 Å, lengthen by 0.01 Å. Farther out, one Li at 3.65 Å moves most, by 0.11 Å.", "From its element at 0 K, whatever else that would form, it costs 3.26 eV less.", "The following capture's numbers are only for information, and aren't settled, since the energy of one of its two charges isn't. At a charge of 0 the defect can capture a hole from the valence-band top, which frees 4.24 eV. The atoms then move, by 1.3 amu^½ Å in mass-weighted distance, and give 0.39 eV to phonons, so the emission peaks at 3.86 eV. Of that relaxation, 0.25 eV is the correction for the cell's size, mostly for the ions' polarisation beyond it. The motion and its forces are only those within the cell. By the forces that set off that motion, the phonons' mean energy is 86 meV, and so the Huang–Rhys factor is 4.5. That makes the band 0.43 eV wide at half its height in the cold, and 0.44 eV at 300 K. The two states' parabolas cross 9.7 eV up, which is the classical barrier to capture without light. Any error in HSE06's gap passes into these energies.", "At a charge of 0 the electron is loosely trapped. In our tests such ones came out up to 1.1 eV deeper than in HSE06, so that charge's energy and levels aren't settled.", "These numbers aren't settled, and are only for information. With the Fermi level at the valence-band top, the formation energy came out at 1.64 eV at a charge of 0. A localised carrier's energy is from an orbital of the distorted cell without it, and moves with its band edge from r²SCAN to HSE06. Counted from the valence-band top, the runs put the level (+1/0) at 4.24 eV.", "O₂ is taken as no richer than at 1000 K and 1 bar, and all else is at 0 K. With the Fermi level less than 2.61 eV above the valence-band top its energy is below zero, so it would form until it had pushed the Fermi level back.", "The remaining notes are on the crystal's structure and ground state.", "The crystal lies 56 meV per atom above another structure of this formula, one built by analogy with a form of Nb₂O₅, in space group C2/c.", "Another structure of this formula, one from the Materials Project in space group C2/m, lies 42 meV per atom below the crystal."], "on_the_method": {"known_error": "This sort of defect wasn't checked systematically, but donors' levels deeper than 0.1 eV were 0.4 eV from measured ones on average, and anion vacancies' 0.6 eV; formation energies were 0.5 eV off for Schottky and Frenkel pairs, nearly all in halides, and a like calculation of neutral oxygen vacancies was 0.8 eV off."}}, "run_times": {"this_property": ["Our DFT code, r²SCAN single point (21 atoms, 48 k-points): 16 s on 4 vCPUs (AMD EPYC).", "Our DFT code, HSE06 single point with band energies (21 atoms, 3×3×3 k-mesh, bands at 6 k-points): 1.9 min on 16 vCPUs (AMD EPYC).", "Our DFT code, r²SCAN single point with band energies (21 atoms, 75 k-points, bands at 4 k-points): 26 s on 4 vCPUs (AMD EPYC).", "Our DFT code, r²SCAN DFPT Γ-point phonons, permittivity and Born charges with their ground state (21 atoms, 48 k-points, further k-points of its own for the field's response): 69 s on 16 vCPUs (AMD EPYC).", "pydefect, finite-size charge corrections, 16 runs: 2 to 4 s each on 4 vCPUs (Intel Xeon), summing to 39 s.", "Its runs, timed or not, include those on the perfect crystal, and any on an element, but not those behind its hull of competing phases."]}}